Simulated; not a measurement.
{"formula": "LaEuGe2O7", "space_group": "C2", "property": "band gap", "method": {"name": "HSE06, without phonons or spin–orbit coupling", "program": "dft", "known_error": "We have no test on trivalent europium, whose empty 4f level may set the gap, and in our tests on three chalcogenides of divalent europium, whose gaps start from 4f levels, HSE06 was 1 to 1.5 eV narrower than the measured gap."}, "notes": ["The least direct gap is taken within one spin.", "HSE06 with spin–orbit coupling isn't set up here for magnets.", "Spin–orbit coupling, which is left out, splits a partly filled f shell, and may change this gap markedly.", "Coordinates of k are in the reciprocal axes of the conventional cell.", "The remaining notes are on the crystal's structure and ground state.", "r²SCAN puts Eu's filled 4f levels too high, which narrows the gap of a compound of divalent Eu or closes it, and its volume can be 5% too small. It also binds trivalent Eu too weakly, by about 0.6 eV for each Eu atom beyond its usual error, in our test against measurement.", "r²SCAN can choose the wrong magnetic order, or give one to a crystal that really has none."], "caution": "The crystal's structure or ground state is in some doubt; see the notes after the results.", "structure": {"cell": {"a": 7.314, "b": 9.461, "c": 4.915, "beta": 101.25}, "sites": [["La", "2a", 0, 0, 0], ["Eu", "2a", 0, 0.3953, 0], ["Ge", "4c", 0.2193, 0.7089, 0.4162], ["O", "2b", 0, 0.7545, 0.5], ["O", "4c", 0.1174, 0.2015, 0.2746], ["O", "4c", 0.2197, 0.5538, 0.224], ["O", "4c", 0.2456, 0.3576, 0.7805]], "relaxed_in": "r²SCAN", "starting_structure": "a calculated one from the Alexandria database"}, "values": {"band_gap_eV": 3.75, "gap_type": "indirect", "valence_top_at": "zone-boundary point k = (0, 1, 0.5)", "conduction_bottom_at": "zone-boundary point k = (0, 0, 0.5)", "least_direct_gap_eV": 3.81, "least_direct_gap_at": "zone-boundary point k = (0, 0, 0.5)", "band_gap_with_spin_orbit_eV": null}, "ground_state": {"method": "r²SCAN", "program": "dft", "energy_above_hull_meV_per_atom": 33, "band_gap_eV": 0.74, "magnetic_order": "ferromagnetic", "kind_of_order_is_decided_in_this_method": false}, "notes_on_the_results": {"notes": ["Both edges belong to the majority spin.", "The remaining notes are on the crystal's structure and ground state.", "Its Eu has a moment of about 6 μB, which marks it as trivalent, or nearly so. The real trivalent ion has no moment in its ground state, since its orbital moment, which is left out here, cancels its spin. r²SCAN also puts its one empty majority-spin 4f level at or just above the Fermi level, which closes any real gap or makes it far too narrow.", "The magnetic order is undecided, since the lowest states are too close to rank with confidence."]}, "run_times": {"this_property": ["HSE06 single point with band energies (11 atoms, 54 k-points, bands at 8 k-points, spin-polarised): 66 s on 16 vCPUs (Intel Xeon)."]}}